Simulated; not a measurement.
{"reaction": "[Sn(H₂O)₅]²⁺ + NO₃⁻ ⇌ [Sn(NO₃)(H₂O)₃]⁺ + 2 H₂O", "what": "Binding of NO₃⁻, to give Sn(II) with 1 × nitrate, at a net charge of +1", "ligand": {"name": "nitrate", "as_a_neutral_molecule": "HNO₃", "SMILES_without_its_movable_protons,_and_with_its_donors_numbered": "[O-:1][N+]([O-:2])=[O:3]"}, "about": "An equilibrium in water at 25 °C and infinite dilution, of the sort that decides what wet etches, cleans and polishes dissolve and keep in solution. A complex here has one central atom, and is given in its lowest form found, with whatever number of bound waters that has. Ions and ligands are crossed to fill series, so many of these species would really precipitate, polymerise or react further, or form too slowly to be seen, and none of that is considered.", "series": ["Binding of NO₃⁻, to give M(II) with 1 × nitrate, at a net charge of +1", "Binding of L, with a charge of −1, to give Sn(II) with 1 × L, at a net charge of +1", "Binding of NO₃⁻, to give Sn(II) with n × nitrate, at a net charge of +2 − n"], "method": {"solvent": "There are two models of the water, both inside a continuum. The fuller one gives each solute 12 explicit outer waters, beyond any that are bound to its centre. The other has no outer waters. The continuum has no hydrogen bonds, and hydrates small or highly charged ions too weakly, so without outer waters a reaction that neutralises charge is often too favourable by many powers of ten.", "structures": "The learned potential OrbMol-v2, with a cheap continuum and corrections from DFT, searched the number of bound waters, the donors, the protons' places, the shape and the conformation. The lowest forms were then relaxed in B3LYP-D4 by PySCF, in C-PCM water with SMD's radii, with def2-SVP on H to F, def2-TZVP on heavier atoms (less the main groups' f functions), and diffuse functions on N, chalcogens and halogens. They were ranked by their free energy in ωB97M-V, the main method, less 8 kJ/mol for each bound water, which is our estimate of its gain from outer waters. The lowest was given outer waters, as were any close second and any likely form with one or two more bound waters, which may last only among outer ones. The lowest of those was then taken, by that method and the potential's vibrations, or by DFT's own where those were in doubt. It's used in every method. The model with no outer waters uses the form from which that cluster was begun, which needn't be its own lowest. Except under its clusters, a species is described below as it is with no outer waters.", "outer_waters": "The learned potential searched about 250 arrangements of the outer waters on that form, and B3LYP-D4 relaxed the whole of the likeliest cluster in which the solute keeps its protons and ligands. Its vibrations are from one-sided differences of DFT's forces, less the potential's estimate of their anharmonic error. A solute X has the chemical potential of X(H₂O)₁₂, less that of (H₂O)₁₂ at a twelfth of the liquid's concentration. One minimum so stands for the liquid's many arrangements. Bound waters may come off as it relaxes, which leaves more than 12 outer ones, and those further ones are subtracted at water's own chemical potential. The solute's conformation isn't searched again among the waters, so it may keep an inner hydrogen bond that they would really open. A free ligand, or an ion with only water's ligands, usually has the mean of two or three independent searches. Any CCSD(T) value with outer waters is ωB97M-V's, plus what CCSD(T) changes in the reaction without them, in which each proton is for this counted as H₃O⁺ less H₂O. There is none if a species has another form among the waters.", "free_energies": "All methods share the terms for nuclear motion: a rigid rotor with B3LYP-D4's unscaled harmonic vibrations, from differences of its forces, with Grimme's free-rotor entropy for modes under about 100 cm⁻¹. Small imaginary wavenumbers, which waters' nearly free turns often give, count as real. The terms include the spin's multiplicity and the symmetry number, which for a complex and its clusters is that of its donors on the nearest ideal polyhedron, halved if it's chiral and its ligand isn't. A linear complex has the whole molecule's, if that is larger. Other forms, conformers and orbital degeneracy aren't counted. Solutes are at 1 mol/L, and water is the pure liquid.", "further_searches": "The outer waters of [Sn(H₂O)₅]²⁺ were searched three more times than usual, since its first result was in doubt, and it has the mean of the clusters that are given below.", "energies": "Final energies are single points by PySCF, in the def2-TZVPD basis with density fitting, in SMD's continuum of water at 25 °C, with SMD18's radii for Br and I and at least 2 Å for each metal. Elements past Kr have def2's scalar-relativistic core potentials, and there is no other relativity, no spin–orbit coupling and no counterpoise correction. The second continuum is C-PCM, with 1.2 times the van der Waals radii (1.32 Å for H, and at least 2.4 Å for metals) and no surface tensions. The values in a vacuum are on the same structures. There most ions with two or more negative charges don't bind their last electrons, which only the basis holds in. CCSD(T) is a composite estimate of its basis limit in a vacuum, with ωB97M-V's solvation energy added: Hartree–Fock in quadruple zeta, MP2's correlation extrapolated from triple and quadruple zeta (both by PySCF), and Psi4's DLPNO-CCSD(T) less its local MP2 in triple zeta, with its normal cut-offs, but for a tight one on pairs and looser ones on triples. The bases are jun-cc-pV(n+d)Z for H, B to F and Al to Cl, cc-pwCVnZ for the d block, and aug-cc-pwCVnZ less its highest diffuse shell for the heavier p block, with core potentials from Cu on. The d block's outer cores and the heavier p block's d shells are correlated, and other cores are frozen. On 14 small reactions of ours, the local approximation was 0.014 eV (0.6% of their mean size) from canonical CCSD(T) on average, and at most 0.04 eV (3%), and bound every complex a little too weakly.", "water": "With outer waters, a water molecule's chemical potential is the step from (H₂O)₁₂ to (H₂O)₁₃, by the means of about 16 searches of each. Without them, it's that of one molecule in the continuum, at 55.34 mol/L.", "properties": "Charges, spins and Wiberg's bond orders are of ωB97M-V's orbitals in SMD, in intrinsic atomic orbitals that are built on the free atoms' Hartree–Fock orbitals. The frontier levels are that calculation's too, where the lowest empty one is often a diffuse state, and the dipole is about the centre of mass.", "tests": "Of 464 species that were searched again with twice the starts, 13 came out over 14 kJ/mol lower with outer waters, which is 2.5 powers of ten in a constant, and 13 as much higher. The largest fall was 25 kJ/mol. Of 925 searches of outer waters on ions that had several, 1 ended over 25 kJ/mol above their middle one, or the lower of two. Such a stray is left out, but wouldn't be noticed in a complex with a ligand, which nearly always has only one. In 189 reactions with no outer waters, ωB97M-V/def2-QZVPPD was 2.9 kJ/mol from the main method on average (4.2% of their free energies' mean size). In 189 reactions with no outer waters, ωB97M-V by Psi4 was 0.9 kJ/mol from the main method on average (1.3% of their free energies' mean size).", "runs": "The runs below include those on rival forms, whose warnings needn't apply to the forms that are used."}, "results": [{"model": "with 12 outer waters", "equation": "[Sn(H₂O)₅]²⁺ + NO₃⁻ ⇌ [Sn(NO₃)(H₂O)₃]⁺ + 2 H₂O", "known_error": "Against 553 binding constants that were measured, or follow from measured constants, ωB97M-V's values with 12 outer waters were 2.5 powers of ten off on average (50% of their mean size), with a mean error of +1.8. The other methods' average misses were: PBE0-D3(BJ) 3.3, r²SCAN-D4 2.9, CCSD(T) 2.5 (on 131). Between like-charged cases that differ only in the ion or the ligand, the 2741 changes were off by 67% of their measured mean size, and 92% of the 1754 of a power of ten or more had the right sign. Within one oxidation state, the 2708 changes were off by 67% of their measured mean size, and 92% of the 1736 of a power of ten or more had the right sign. The check of ωB97M-V, whose marks were 2 powers of ten, 50% and 85%, was missed. For the 270 with a ligand that we class, like this one, as binding by one donor, the mean error was +0.3, with a standard deviation of 1.9. For the 137 with this case's charges, the mean error was +1.3, with a standard deviation of 2.0. For the 15 with this ion, the mean error was +0.1, with a standard deviation of 3.9. For the 27 with this ligand, the mean error was +0.6, with a standard deviation of 1.5.", "scatter": "Independent searches of one solute's outer waters scatter by about 6 kJ/mol, which here is a standard deviation of about 1.3 in the value.", "log₁₀ K of binding": {"ωB97M-V": 1.0, "PBE0-D3(BJ)": 1.8, "r²SCAN-D4": 1.9}, "agreement": "The 3 methods agree in sign, and span 0.9, or 90% of ωB97M-V's value. They share the structures and the model of the water, whose errors aren't in that spread."}, {"model": "with no outer waters", "equation": "[Sn(H₂O)₅]²⁺ + NO₃⁻ ⇌ [Sn(NO₃)(H₂O)₃]⁺ + 2 H₂O", "known_error": "Against 553 binding constants that were measured, or follow from measured constants, ωB97M-V's values with no outer waters were 9.3 powers of ten off on average (185% of their mean size), with a mean error of +9.3. The other methods' average misses were: PBE0-D3(BJ) 10.0, r²SCAN-D4 10.1, LC-ωPBE-D3(BJ) 10.4, CCSD(T) 9.1 (on 188). Between like-charged cases that differ only in the ion or the ligand, the 2741 changes were off by 121% of their measured mean size, and 93% of the 1754 of a power of ten or more had the right sign. Within one oxidation state, the 2708 changes were off by 120% of their measured mean size, and 93% of the 1736 of a power of ten or more had the right sign. The check of ωB97M-V, whose marks were 2 powers of ten, 50% and 85%, was missed. For the 270 with a ligand that we class, like this one, as binding by one donor, the mean error was +6.9, with a standard deviation of 5.1. For the 137 with this case's charges, the mean error was +7.7, with a standard deviation of 4.2. For the 15 with this ion, the mean error was +10.8, with a standard deviation of 7.8. For the 27 with this ligand, the mean error was +2.0, with a standard deviation of 1.7.", "log₁₀ K of binding": {"ωB97M-V": 3.7, "PBE0-D3(BJ)": 3.4, "r²SCAN-D4": 3.9, "LC-ωPBE-D3(BJ)": 3.9, "CCSD(T)": 5.9}, "agreement": "The 5 methods agree in sign, and span 2.5, or 68% of ωB97M-V's value. They share the structures and the model of the water, whose errors aren't in that spread.", "in_another_continuum": {"ωB97M-V in C-PCM": 5.9}}], "free_energy's_parts_kJ_per_mol": {"ωB97M-V energy in a vacuum": -748.1, "ωB97M-V SMD solvation": 740.2, "B3LYP-D4 nuclear motion, with spin and symmetry": -13.4, "total with no outer waters": -21.3, "ωB97M-V change to the model with outer waters": 15.6, "total with 12 outer waters": -5.7}, "species": [{"species": "[Sn(H₂O)₅]²⁺", "spin": "singlet", "coordination_number": 5, "shape": "irregular, and nearest to square pyramidal", "bonds_to_the_centre": [{"donor": "H₂O", "B3LYP-D4_lengths_Å": [2.319, 2.481, 2.482, 2.491, 2.507], "ωB97M-V_bond_orders": [0.33, 0.26, 0.25, 0.25, 0.25]}], "ωB97M-V_charges_e": {"Sn": 1.26, "H₂O, on average": 0.15}, "most_positive_proton": {"on": "O", "ωB97M-V_charge_e": 0.44, "B3LYP-D4_bond_length_Å": 0.973}, "ωB97M-V_levels_eV": {"highest filled": -10.221, "lowest empty": 0.489}, "ωB97M-V_dipole_D": 5.11, "ωB97M-V_SMD_solvation_energy_kJ_per_mol": -917.5, "CCSD_T1_diagnostic": 0.0118, "B3LYP-D4_zero_point_energy_kJ_per_mol": 315.7, "symmetry_number": 4, "searched": {"relaxations by the learned potential": 264, "constitutions ranked by DFT": 10, "forms that DFT began to relax": 6}, "other_forms": [{"form": "[Sn(H₂O)₆]²⁺", "spin": "singlet", "shape": "pentagonal pyramidal", "donors": {"H₂O": 6}, "free_energy_above_it_with_no_outer_waters_kJ_per_mol": {"ωB97M-V": 6.6, "PBE0-D3(BJ)": 8.4, "r²SCAN-D4": 5.4, "LC-ωPBE-D3(BJ)": 10.0}}, {"form": "[Sn(H₂O)₄]²⁺", "spin": "singlet", "shape": "seesaw", "donors": {"H₂O": 4}, "free_energy_above_it_with_no_outer_waters_kJ_per_mol": {"ωB97M-V": 3.4, "PBE0-D3(BJ)": 4.0, "r²SCAN-D4": 6.8, "LC-ωPBE-D3(BJ)": -0.4}}], "forms_compared_with_outer_waters": {"about": "Each is from its own search, and as DFT left it. Their free energies are by ωB97M-V and the learned potential's vibrations, and are unsure by about 10 kJ/mol. ", "forms": [{"form": "[Sn(H₂O)₅]²⁺", "spin": "singlet", "shape": "square pyramidal", "donors": {"H₂O": 5}, "free_energy_kJ_per_mol": 0}, {"form": "[Sn(H₂O)₆]²⁺", "spin": "singlet", "shape": "pentagonal pyramidal", "donors": {"H₂O": 6}}]}, "its_clusters_with_outer_waters": [{"hydrogen_bonds_given_to_the_outer_waters": 8, "hydrogen_bonds_taken_from_them": 2, "ωB97M-V_charge_on_them_e": 0.56, "B3LYP-D4_bonds_to_the_centre_Å": {"H₂O": [2.218, 2.295, 2.387, 2.653, 2.821]}, "ωB97M-V_chemical_potential_less_that_with_no_outer_waters_kJ_per_mol": -32.2}, {"hydrogen_bonds_given_to_the_outer_waters": 9, "hydrogen_bonds_taken_from_them": 3, "ωB97M-V_charge_on_them_e": 0.55, "B3LYP-D4_bonds_to_the_centre_Å": {"H₂O": [2.281, 2.332, 2.442, 2.587, 2.758]}, "ωB97M-V_chemical_potential_less_that_with_no_outer_waters_kJ_per_mol": -6.0}, {"hydrogen_bonds_given_to_the_outer_waters": 9, "hydrogen_bonds_taken_from_them": 2, "ωB97M-V_charge_on_them_e": 0.58, "B3LYP-D4_bonds_to_the_centre_Å": {"H₂O": [2.224, 2.322, 2.39, 2.698, 2.752]}, "ωB97M-V_chemical_potential_less_that_with_no_outer_waters_kJ_per_mol": -17.1}, {"hydrogen_bonds_given_to_the_outer_waters": 10, "hydrogen_bonds_taken_from_them": 2, "ωB97M-V_charge_on_them_e": 0.6, "B3LYP-D4_bonds_to_the_centre_Å": {"H₂O": [2.259, 2.321, 2.441, 2.565, 2.777]}, "ωB97M-V_chemical_potential_less_that_with_no_outer_waters_kJ_per_mol": -20.9}, {"hydrogen_bonds_given_to_the_outer_waters": 10, "hydrogen_bonds_taken_from_them": 2, "ωB97M-V_charge_on_them_e": 0.63, "B3LYP-D4_bonds_to_the_centre_Å": {"H₂O": [2.229, 2.364, 2.514, 2.525, 2.742]}, "ωB97M-V_chemical_potential_less_that_with_no_outer_waters_kJ_per_mol": -21.6}]}, {"species": "NO₃⁻", "spin": "singlet", "ωB97M-V_most_negative_donor's_charge_e": -0.6, "ωB97M-V_levels_eV": {"highest filled": -9.76, "lowest empty": 1.329}, "ωB97M-V_dipole_D": 0.0, "ωB97M-V_SMD_solvation_energy_kJ_per_mol": -255.6, "CCSD_T1_diagnostic": 0.0188, "B3LYP-D4_zero_point_energy_kJ_per_mol": 36.6, "symmetry_number": 6, "searched": {"relaxations by the learned potential": 132, "constitutions ranked by DFT": 1, "forms that DFT began to relax": 1}, "its_clusters_with_outer_waters": [{"hydrogen_bonds_given_to_the_outer_waters": 0, "hydrogen_bonds_taken_from_them": 5, "ωB97M-V_charge_on_them_e": -0.22, "ωB97M-V_chemical_potential_less_that_with_no_outer_waters_kJ_per_mol": 8.0}, {"hydrogen_bonds_given_to_the_outer_waters": 0, "hydrogen_bonds_taken_from_them": 5, "ωB97M-V_charge_on_them_e": -0.22, "ωB97M-V_chemical_potential_less_that_with_no_outer_waters_kJ_per_mol": 6.3}, {"hydrogen_bonds_given_to_the_outer_waters": 0, "hydrogen_bonds_taken_from_them": 6, "ωB97M-V_charge_on_them_e": -0.24, "ωB97M-V_chemical_potential_less_that_with_no_outer_waters_kJ_per_mol": 8.5}]}, {"species": "[Sn(NO₃)(H₂O)₃]⁺", "spin": "singlet", "coordination_number": 5, "shape": "irregular, and nearest to square pyramidal", "bonds_to_the_centre": [{"donor": "O of NO₃", "B3LYP-D4_lengths_Å": [2.296, 2.892], "ωB97M-V_bond_orders": [0.36, 0.09]}, {"donor": "H₂O", "B3LYP-D4_lengths_Å": [2.323, 2.468, 2.473], "ωB97M-V_bond_orders": [0.34, 0.26, 0.26]}], "ωB97M-V_charges_e": {"Sn": 1.25, "NO₃": -0.72, "H₂O, on average": 0.16}, "most_positive_proton": {"on": "O", "ωB97M-V_charge_e": 0.441, "B3LYP-D4_bond_length_Å": 0.974}, "ωB97M-V_levels_eV": {"highest filled": -10.446, "lowest empty": 0.267}, "ωB97M-V_dipole_D": 14.08, "ωB97M-V_SMD_solvation_energy_kJ_per_mol": -371.3, "CCSD_T1_diagnostic": 0.0159, "B3LYP-D4_zero_point_energy_kJ_per_mol": 231.0, "symmetry_number": 1, "searched": {"relaxations by the learned potential": 528, "constitutions ranked by DFT": 43, "forms that DFT began to relax": 11}, "other_forms": [{"form": "[Sn(NO₃)(H₂O)₄]⁺", "spin": "singlet", "shape": "square pyramidal", "donors": {"O of NO₃": 1, "H₂O": 4}, "free_energy_above_it_with_no_outer_waters_kJ_per_mol": {"ωB97M-V": 17.5, "PBE0-D3(BJ)": 15.9, "r²SCAN-D4": 14.6, "LC-ωPBE-D3(BJ)": 22.4}}, {"form": "[Sn(NO₃)(H₂O)₂]⁺", "spin": "singlet", "shape": "pyramidal, with the ion at the apex", "donors": {"O of NO₃": 2, "H₂O": 2}, "free_energy_above_it_with_no_outer_waters_kJ_per_mol": {"ωB97M-V": 5.6, "PBE0-D3(BJ)": 5.2, "r²SCAN-D4": 7.2, "LC-ωPBE-D3(BJ)": 3.0}}], "B3LYP-D4_harmonic_wavenumbers_cm⁻¹": "25 60 71 79 86 102 116 126 145 148 165 187 206 238 287 402 451 468 532 553 649 731 753 818 1065 1315 1510 1570 1574 1578 3717 3733 3734 3794 3810 3813", "B3LYP-D4_atoms_Å": "Sn 0.000 0.000 0.000; O -1.455 1.658 -0.634; N -2.436 1.761 0.203; O -2.441 1.000 1.185; O -3.305 2.596 -0.007; O 1.527 1.286 -1.189; O -0.616 -0.551 -2.331; O 0.638 1.828 1.531; H 1.490 1.673 1.972; H 1.392 1.315 -2.153; H -0.757 0.211 -2.919; H 0.030 -1.115 -2.790; H 1.617 2.211 -0.898; H -0.006 1.946 2.251", "forms_compared_with_outer_waters": {"about": "Each is from its own search, and as DFT left it. Their free energies are by ωB97M-V and the learned potential's vibrations, and are unsure by about 10 kJ/mol. ", "forms": [{"form": "[Sn(NO₃)(H₂O)₃]⁺", "spin": "singlet", "shape": "seesaw", "donors": {"O of NO₃": 1, "H₂O": 3}, "free_energy_kJ_per_mol": 0}, {"form": "[Sn(NO₃)(H₂O)₄]⁺", "spin": "singlet", "shape": "square pyramidal", "donors": {"O of NO₃": 1, "H₂O": 4}, "free_energy_kJ_per_mol": 11}]}, "its_clusters_with_outer_waters": [{"its_form_in_this_cluster": {"form": "[Sn(NO₃)(H₂O)₃]⁺", "spin": "singlet", "shape": "seesaw", "donors": {"O of NO₃": 1, "H₂O": 3}}, "hydrogen_bonds_given_to_the_outer_waters": 6, "hydrogen_bonds_taken_from_them": 3, "ωB97M-V_charge_on_them_e": 0.37, "B3LYP-D4_bonds_to_the_centre_Å": {"O of NO₃": [2.36], "H₂O": [2.259, 2.412, 2.468]}, "ωB97M-V_chemical_potential_less_that_with_no_outer_waters_kJ_per_mol": -14.4}], "the_first_cluster's_B3LYP-D4_atoms_Å": "Sn 0.000 0.000 0.000; O -1.920 0.805 1.111; N -2.730 -0.135 1.421; O -2.431 -1.304 1.144; O -3.789 0.160 1.989; O 0.734 2.098 -0.406; O -1.605 0.635 -1.685; O 0.716 0.723 2.248; H 1.594 1.156 2.119; H 0.848 2.329 -1.381; H -1.374 0.839 -2.625; H -2.500 0.188 -1.678; H 0.221 2.850 0.036; H 0.138 1.430 2.632; O -2.941 3.662 -3.627; H -2.704 4.549 -3.938; H -2.752 3.654 -2.652; O -0.620 3.983 0.798; H -0.679 3.662 1.731; H -0.176 4.864 0.818; O 2.982 2.005 1.316; H 2.359 2.211 0.588; H 3.206 2.863 1.708; O -1.133 1.675 -4.143; H -1.191 1.268 -5.021; H -1.812 2.395 -4.114; O -3.462 2.483 3.588; H -3.670 1.739 2.986; H -3.932 3.245 3.215; O -5.117 2.109 -0.893; H -5.422 2.434 -1.772; H -4.251 2.560 -0.773; O 0.618 6.434 0.820; H 0.279 7.022 0.126; H 1.569 6.366 0.635; O -5.654 3.080 -3.466; H -5.860 2.377 -4.100; H -4.707 3.303 -3.631; O -4.077 -0.336 -1.511; H -4.464 -0.621 -2.352; H -4.534 0.519 -1.290; O 1.132 2.618 -2.952; H 1.215 3.564 -3.148; H 0.349 2.310 -3.472; O -0.784 2.796 3.252; H -0.419 3.232 4.037; H -1.757 2.687 3.426; O -2.539 3.171 -0.996; H -1.937 3.584 -0.335; H -2.144 2.286 -1.166"}], "run_times": ["a search by a learned potential (OrbMol-v2, with a cheap continuum), with single points by B3LYP-D4 in C-PCM water in PySCF, 4 runs (3 to 19 atoms): 18 to 232 s each on 8 vCPUs (AMD EPYC, Intel Xeon).", "relaxation of the likeliest forms by B3LYP-D4 in C-PCM water, in PySCF, 4 runs (13 to 19 atoms): 118 to 588 s each on 8 vCPUs (AMD EPYC, Intel Xeon).", "a search by a learned potential (OrbMol-v2, with a cheap continuum), with single points and forces by B3LYP-D4 in C-PCM water in PySCF, 3 runs (17 to 19 atoms): 189 to 315 s each on 8 vCPUs (AMD EPYC, Intel Xeon).", "relaxation of the likeliest forms by B3LYP-D4 in C-PCM water, in PySCF, 2 runs (3 to 4 atoms): 17 to 21 s each on 4 vCPUs (AMD EPYC).", "vibrations by B3LYP-D4 in C-PCM water, in PySCF, 4 runs (3 to 13 atoms): 5 to 442 s each on 4 vCPUs (AMD EPYC, Intel Xeon).", "def2-TZVPD single points in PySCF, in four functionals in SMD water, and in ωB97M-V also in C-PCM and a vacuum, 10 runs (3 to 19 atoms): 11 to 374 s each on 4 vCPUs (AMD EPYC, Intel Xeon).", "vibrations by B3LYP-D4 in C-PCM water, in PySCF, 4 runs (14 to 19 atoms): 187 to 443 s each on 16 vCPUs (AMD EPYC).", "a search of outer waters by a learned potential (OrbMol-v2, with a cheap continuum), 12 runs (40 to 55 atoms): 580 to 1,226 s each on 32 vCPUs (AMD EPYC, Intel Xeon).", "relaxation with outer waters by B3LYP-D4 in C-PCM water, in PySCF, 12 runs (40 to 55 atoms): 320 to 1,214 s each on 16 vCPUs (AMD EPYC, Intel Xeon).", "def2-TZVPD single points in PySCF, in three functionals in SMD water, 9 runs (50 to 55 atoms): 682 to 1,199 s each on 16 vCPUs (AMD EPYC, Intel Xeon).", "vibrations with outer waters by B3LYP-D4 in C-PCM water, in PySCF, 15 runs (40 to 52 atoms): 1,091 to 1,856 s each on 32 vCPUs (AMD EPYC, Intel Xeon).", "def2-TZVPD single points in PySCF, in three functionals in SMD water, 3 runs (40 atoms): 1,095 to 1,129 s each on 8 vCPUs (Intel Xeon)."]}